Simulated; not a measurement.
{"formula": "Li2BiPaO6", "space_group": "R-3", "property": "band gap", "method": {"name": "HSE06, without phonons or spin–orbit coupling, but for the values that name the coupling", "program": "dft", "known_error": "In our three tests on gaps that end in an empty f level, HSE06 without spin–orbit coupling lay 0 to 1.1 eV above the measured optical gap."}, "notes": ["HSE06's band edges were sought on its k-mesh, at points where the ground state's bands lie at or near their edges, and where its own levels pointed to a narrower gap. So a place that symmetry doesn't fix is usually taken from those bands, and is only rough.", "The change that spin–orbit coupling makes to the gap is from HSE06 made self-consistent with it.", "Coordinates of k are in the reciprocal axes of the conventional cell.", "The remaining notes are on the crystal's structure and ground state.", "Few compounds of Pa have been made, so a missing competing phase is likelier than usual."], "structure": {"cell": {"a": 5.338, "c": 15.204}, "sites": [["Li", "6c", 0, 0, 0.285], ["Bi", "3a", 0, 0, 0], ["Pa", "3b", 0, 0, 0.5], ["O", "18f", 0.0028, 0.3568, 0.2552]], "relaxed_in": "r²SCAN", "starting_structure": "a calculated one from the Alexandria database"}, "values": {"band_gap_eV": 3.27, "gap_type": "indirect", "valence_top_at": "zone-boundary point k = (0.5, 0, 0.5)", "conduction_bottom_at": "zone-boundary point k = (0, 0.5, 1)", "least_direct_gap_eV": 3.67, "least_direct_gap_at": "near k = (0.31, 0.15, 1.14)", "band_gap_with_spin_orbit_eV": 3.19, "least_direct_gap_with_spin_orbit_eV": 3.63}, "ground_state": {"method": "r²SCAN", "program": "dft", "energy_above_hull_meV_per_atom": 25, "band_gap_eV": 2.31, "band_gap_with_spin_orbit_eV": 2.24, "magnetic_order": "none"}, "run_times": {"this_property": ["HSE06 single point with band energies, 2 runs (10 atoms): 30 s (3×3×3 k-mesh, bands at 3 k-points) and 47 s (81 k-points, bands at 4 k-points) on 16 vCPUs (Intel Xeon).", "HSE06+SOC single point with band energies (10 atoms, 3×3×3 k-mesh, bands at 3 k-points): 81 s on 16 vCPUs (Intel Xeon).", "Together these used 42 vCPU-minutes."]}}